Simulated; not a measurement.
{"material": "amorphous Si₁O₀.₈N₀.₈ on 4H-SiC", "family": "amorphous insulators on GaN and silicon carbide", "design": {"channel": "4H-SiC", "host": "Si", "guest": null, "share": 0.4, "nitrogen": 0.5}, "what": "one periodic stack of amorphous Si₁O₀.₈N₀.₈ and 4H-SiC(0001), with two interfaces", "formula": "C120H24N42O41Si166", "method": "Quenched from the melt with the learned potential PET-MAD, and partly relaxed in r²SCAN with the channel's inner planes held. The barriers use this stack's line-up, HSE06 edges for the channel, and dielectric-dependent PBE0 edges for the vibrating glass. The channel is two mirrored halves, whose backs are capped with hydrogen and face each other across a gap.", "check_against_measurements": {"summary": "Barriers for holes were compared with 18 photoemission values from three groups, mostly of simple oxides on GaN. A change of insulator within one group's values was 0.63 eV off, against 1.03 eV for predicting no change, but among the metal oxides alone it was hardly better than predicting no change. Barriers for electrons failed the same check (1.6 eV off, no better than no change), and oxynitrides, the interface's own dipole and the other properties are unchecked.", "properties": {"barrier for holes": {"bar": "missed, with an error in a change of 0.63 eV, where 0.5 was allowed and predicting no change gives 1.03", "least_change_taken_as_resolved": "0.65 eV"}}, "failed": {"barrier for electrons": "an error in a change of 1.63 eV, against a bar of 0.50 and 1.60 for predicting no change"}}, "known_limit": "Against 12 measured cases on GaN and SiC, ten of this method's conduction edges were within about 0.8 eV, as often high as low. MgO's was about 3 eV too low, and that of an oxide of Al and Ti 1.5 eV too high. So a change in the barrier for electrons between insulators was no better than predicting none.", "caveats": ["By our own rule, a cell is partly crystallised if its cations' strongest Bragg peak is over half a perfect crystal's. Glassy ones have 0.15 to 0.4 of it, and some lie between.", "The hybrid's gaps of these glasses can miss those of real films by about 2 eV either way. Silica's is 9.9 eV against a measured 8.9 (Afanas'ev and Stesmans, 2000), and MgO's barriers on GaN are 2.3 eV for holes and 0.1 for electrons, against a measured 1.2 and 2.8 (Supardan and colleagues, 2019)."], "against_photoemission": "This very pair wasn't compared. In the check's SiO₂ on 4H-SiC, the insulator's conduction edge over the channel's valence edge is 0.13 eV above one group's measured value, and the barrier for holes is 0.88 eV above one group's measured value. Nitrogen moves the valence edge, and this design may miss by another amount.", "quench_ps": 13.8, "partly_crystallised": false, "strongest_bragg_peak_of_the_cations": 0.184, "barriers_ev": {"electrons": 2.342, "holes": 0.949}, "r2scan_gap_at_one_k_point_ev": 1.941, "largest_force_left_ev_angstrom": 0.122, "structure_from_learned_potential": {"lattice_angstrom": [[9.228, 5.328, 0.0], [-9.228, 5.328, 0.0], [0.0, 0.0, 44.747]], "sites_fractional": [["Si", 0.0176, 0.5085, 0.613], ["Si", 0.1616, 0.8296, 0.6126], ["Si", 0.0042, 0.0108, 0.6096], ["Si", 0.1676, 0.3328, 0.6092], ["Si", 0.341, 0.6724, 0.6095], ["Si", 0.327, 0.1623, 0.6121], ["Si", 0.5009, 0.5038, 0.6127], ["Si", 0.6708, 0.8464, 0.6147], ["Si", 0.4925, 0.9973, 0.6136], ["Si", 0.6615, 0.3396, 0.6151], ["Si", 0.8366, 0.6822, 0.6143], ["Si", 0.8335, 0.1848, 0.615], ["C", 0.1727, 0.6725, 0.5967], ["C", 0.3293, 0.9977, 0.5987], ["C", 0.1701, 0.1701, 0.596], ["C", 0.3357, 0.5024, 0.598], ["C", 0.506, 0.8406, 0.5981], ["C", 0.4972, 0.3346, 0.5992], ["C", 0.6677, 0.6743, 0.5999], ["C", 0.8347, 0.0127, 0.5993], ["C", 0.6618, 0.1709, 0.6012], ["C", 0.8392, 0.508, 0.6028], ["C", 0.0016, 0.8393, 0.5978], ["C", 0.001, 0.3379, 0.5974], ["Si", 0.1672, 0.6675, 0.5554], ["Si", 0.3324, 0.9991, 0.5563], ["Si", 0.1673, 0.1669, 0.5549], ["Si", 0.334, 0.5003, 0.5557], ["Si", 0.5019, 0.8352, 0.556], ["Si", 0.4996, 0.3332, 0.5565], ["Si", 0.6672, 0.6685, 0.5569], ["Si", 0.8329, 0.0027, 0.5567], ["Si", 0.6659, 0.1673, 0.5573], ["Si", 0.8345, 0.5016, 0.5577], ["Si", 0.0003, 0.8338, 0.5559], ["Si", 0.9993, 0.3336, 0.5558], ["C", 0.1667, 0.5, 0.5422], ["C", 0.3333, 0.8333, 0.5422], ["C", 0.1667, 1.0, 0.5422], ["C", 0.3333, 0.3333, 0.5422], ["C", 0.5, 0.6667, 0.5422], ["C", 0.5, 0.1667, 0.5422], ["C", 0.6667, 0.5, 0.5422], ["C", 0.8333, 0.8333, 0.5422], ["C", 0.6667, 1.0, 0.5422], ["C", 0.8333, 0.3333, 0.5422], ["C", 0.0, 0.6667, 0.5422], ["C", 0.0, 0.1667, 0.5422], ["Si", 0.1667, 0.5, 0.4999], ["Si", 0.3333, 0.8333, 0.4999], ["Si", 0.1667, 1.0, 0.4999], ["Si", 0.3333, 0.3333, 0.4999], ["Si", 0.5, 0.6667, 0.4999], ["Si", 0.5, 0.1667, 0.4999], ["Si", 0.6667, 0.5, 0.4999], ["Si", 0.8333, 0.8333, 0.4999], ["Si", 0.6667, 1.0, 0.4999], ["Si", 0.8333, 0.3333, 0.4999], ["Si", 0.0, 0.6667, 0.4999], ["Si", 0.0, 0.1667, 0.4999], ["C", 0.1667, 0.6667, 0.4858], ["C", 0.3333, 0.0, 0.4858], ["C", 0.1667, 0.1667, 0.4858], ["C", 0.3333, 0.5, 0.4858], ["C", 0.5, 0.8333, 0.4858], ["C", 0.5, 0.3333, 0.4858], ["C", 0.6667, 0.6667, 0.4858], ["C", 0.8333, 0.0, 0.4858], ["C", 0.6667, 0.1667, 0.4858], ["C", 0.8333, 0.5, 0.4858], ["C", 0.0, 0.8333, 0.4858], ["C", 0.0, 0.3333, 0.4858], ["Si", 0.1667, 0.6667, 0.4436], ["Si", 0.3333, 0.0, 0.4436], ["Si", 0.1667, 0.1667, 0.4436], ["Si", 0.3333, 0.5, 0.4436], ["Si", 0.5, 0.8333, 0.4436], ["Si", 0.5, 0.3333, 0.4436], ["Si", 0.6667, 0.6667, 0.4436], ["Si", 0.8333, 0.0, 0.4436], ["Si", 0.6667, 0.1667, 0.4436], ["Si", 0.8333, 0.5, 0.4436], ["Si", 0.0, 0.8333, 0.4436], ["Si", 0.0, 0.3333, 0.4436], ["C", 1.0, 0.5, 0.4297], ["C", 0.1667, 0.8333, 0.4297], ["C", 0.0, 0.0, 0.4297], ["C", 0.1667, 0.3333, 0.4297], ["C", 0.3333, 0.6667, 0.4297], ["C", 0.3333, 0.1667, 0.4297], ["C", 0.5, 0.5, 0.4297], ["C", 0.6667, 0.8333, 0.4297], ["C", 0.5, 1.0, 0.4297], ["C", 0.6667, 0.3333, 0.4297], ["C", 0.8333, 0.6667, 0.4297], ["C", 0.8333, 0.1667, 0.4297], ["Si", 1.0, 0.5, 0.3874], ["Si", 0.1667, 0.8333, 0.3874], ["Si", 0.0, 0.0, 0.3874], ["Si", 0.1667, 0.3333, 0.3874], ["Si", 0.3333, 0.6667, 0.3874], ["Si", 0.3333, 0.1667, 0.3874], ["Si", 0.5, 0.5, 0.3874], ["Si", 0.6667, 0.8333, 0.3874], ["Si", 0.5, 1.0, 0.3874], ["Si", 0.6667, 0.3333, 0.3874], ["Si", 0.8333, 0.6667, 0.3874], ["Si", 0.8333, 0.1667, 0.3874], ["C", 0.1667, 0.6667, 0.3733], ["C", 0.3333, 0.0, 0.3733], ["C", 0.1667, 0.1667, 0.3733], ["C", 0.3333, 0.5, 0.3733], ["C", 0.5, 0.8333, 0.3733], ["C", 0.5, 0.3333, 0.3733], ["C", 0.6667, 0.6667, 0.3733], ["C", 0.8333, 0.0, 0.3733], ["C", 0.6667, 0.1667, 0.3733], ["C", 0.8333, 0.5, 0.3733], ["C", 0.0, 0.8333, 0.3733], ["C", 0.0, 0.3333, 0.3733], ["H", 0.1667, 0.6667, 0.3493], ["H", 0.3333, 0.0, 0.3493], ["H", 0.1667, 0.1667, 0.3493], ["H", 0.3333, 0.5, 0.3493], ["H", 0.5, 0.8333, 0.3493], ["H", 0.5, 0.3333, 0.3493], ["H", 0.6667, 0.6667, 0.3493], ["H", 0.8333, 0.0, 0.3493], ["H", 0.6667, 0.1667, 0.3493], ["H", 0.8333, 0.5, 0.3493], ["H", 0.0, 0.8333, 0.3493], ["H", 0.0, 0.3333, 0.3493], ["Si", 0.9933, 0.4951, 0.0005], ["Si", 0.1684, 0.83, 0.9985], ["Si", 0.9988, 0.0023, 0.0008], ["Si", 0.1702, 0.3379, 0.9989], ["Si", 0.3341, 0.6669, 0.0014], ["Si", 0.3285, 0.1633, 0.0017], ["Si", 0.4988, 0.501, 0.9994], ["Si", 0.6707, 0.8276, 0.9996], ["Si", 0.4961, 0.0005, 0.0008], ["Si", 0.6651, 0.3271, 0.9995], ["Si", 0.8295, 0.6544, 0.9982], ["Si", 0.8243, 0.1576, 0.0002], ["C", 0.1645, 0.663, 0.0133], ["C", 0.3288, 0.996, 0.0152], ["C", 0.1655, 0.1693, 0.0141], ["C", 0.3338, 0.501, 0.0146], ["C", 0.5021, 0.8331, 0.0127], ["C", 0.4987, 0.3321, 0.0126], ["C", 0.6674, 0.6619, 0.014], ["C", 0.8307, 0.9962, 0.0152], ["C", 0.6633, 0.1634, 0.0151], ["C", 0.8295, 0.4943, 0.015], ["C", 0.9987, 0.8295, 0.0111], ["C", 0.9974, 0.3285, 0.0122], ["Si", 0.1662, 0.6663, 0.0562], ["Si", 0.3323, 0.9991, 0.0568], ["Si", 0.1663, 0.1675, 0.0564], ["Si", 0.3336, 0.5002, 0.0566], ["Si", 0.501, 0.8336, 0.056], ["Si", 0.5004, 0.3336, 0.0558], ["Si", 0.6672, 0.6658, 0.0561], ["Si", 0.8325, 0.9992, 0.0567], ["Si", 0.6663, 0.1664, 0.0567], ["Si", 0.8322, 0.4991, 0.0566], ["Si", 0.9996, 0.8323, 0.0553], ["Si", 0.9995, 0.3322, 0.0557], ["C", 0.1667, 0.5, 0.0702], ["C", 0.3333, 0.8333, 0.0702], ["C", 0.1667, 1.0, 0.0702], ["C", 0.3333, 0.3333, 0.0702], ["C", 0.5, 0.6667, 0.0702], ["C", 0.5, 0.1667, 0.0702], ["C", 0.6667, 0.5, 0.0702], ["C", 0.8333, 0.8333, 0.0702], ["C", 0.6667, 1.0, 0.0702], ["C", 0.8333, 0.3333, 0.0702], ["C", 0.0, 0.6667, 0.0702], ["C", 0.0, 0.1667, 0.0702], ["Si", 0.1667, 0.5, 0.1125], ["Si", 0.3333, 0.8333, 0.1125], ["Si", 0.1667, 1.0, 0.1125], ["Si", 0.3333, 0.3333, 0.1125], ["Si", 0.5, 0.6667, 0.1125], ["Si", 0.5, 0.1667, 0.1125], ["Si", 0.6667, 0.5, 0.1125], ["Si", 0.8333, 0.8333, 0.1125], ["Si", 0.6667, 1.0, 0.1125], ["Si", 0.8333, 0.3333, 0.1125], ["Si", 0.0, 0.6667, 0.1125], ["Si", 0.0, 0.1667, 0.1125], ["C", 0.1667, 0.6667, 0.1266], ["C", 0.3333, 0.0, 0.1266], ["C", 0.1667, 0.1667, 0.1266], ["C", 0.3333, 0.5, 0.1266], ["C", 0.5, 0.8333, 0.1266], ["C", 0.5, 0.3333, 0.1266], ["C", 0.6667, 0.6667, 0.1266], ["C", 0.8333, 0.0, 0.1266], ["C", 0.6667, 0.1667, 0.1266], ["C", 0.8333, 0.5, 0.1266], ["C", 0.0, 0.8333, 0.1266], ["C", 0.0, 0.3333, 0.1266], ["Si", 0.1667, 0.6667, 0.1688], ["Si", 0.3333, 0.0, 0.1688], ["Si", 0.1667, 0.1667, 0.1688], ["Si", 0.3333, 0.5, 0.1688], ["Si", 0.5, 0.8333, 0.1688], ["Si", 0.5, 0.3333, 0.1688], ["Si", 0.6667, 0.6667, 0.1688], ["Si", 0.8333, 0.0, 0.1688], ["Si", 0.6667, 0.1667, 0.1688], ["Si", 0.8333, 0.5, 0.1688], ["Si", 0.0, 0.8333, 0.1688], ["Si", 0.0, 0.3333, 0.1688], ["C", 1.0, 0.5, 0.1828], ["C", 0.1667, 0.8333, 0.1828], ["C", 0.0, 0.0, 0.1828], ["C", 0.1667, 0.3333, 0.1828], ["C", 0.3333, 0.6667, 0.1828], ["C", 0.3333, 0.1667, 0.1828], ["C", 0.5, 0.5, 0.1828], ["C", 0.6667, 0.8333, 0.1828], ["C", 0.5, 1.0, 0.1828], ["C", 0.6667, 0.3333, 0.1828], ["C", 0.8333, 0.6667, 0.1828], ["C", 0.8333, 0.1667, 0.1828], ["Si", 1.0, 0.5, 0.2251], ["Si", 0.1667, 0.8333, 0.2251], ["Si", 0.0, 0.0, 0.2251], ["Si", 0.1667, 0.3333, 0.2251], ["Si", 0.3333, 0.6667, 0.2251], ["Si", 0.3333, 0.1667, 0.2251], ["Si", 0.5, 0.5, 0.2251], ["Si", 0.6667, 0.8333, 0.2251], ["Si", 0.5, 1.0, 0.2251], ["Si", 0.6667, 0.3333, 0.2251], ["Si", 0.8333, 0.6667, 0.2251], ["Si", 0.8333, 0.1667, 0.2251], ["C", 0.1667, 0.6667, 0.2392], ["C", 0.3333, 0.0, 0.2392], ["C", 0.1667, 0.1667, 0.2392], ["C", 0.3333, 0.5, 0.2392], ["C", 0.5, 0.8333, 0.2392], ["C", 0.5, 0.3333, 0.2392], ["C", 0.6667, 0.6667, 0.2392], ["C", 0.8333, 0.0, 0.2392], ["C", 0.6667, 0.1667, 0.2392], ["C", 0.8333, 0.5, 0.2392], ["C", 0.0, 0.8333, 0.2392], ["C", 0.0, 0.3333, 0.2392], ["H", 0.1667, 0.6667, 0.2631], ["H", 0.3333, 0.0, 0.2631], ["H", 0.1667, 0.1667, 0.2631], ["H", 0.3333, 0.5, 0.2631], ["H", 0.5, 0.8333, 0.2631], ["H", 0.5, 0.3333, 0.2631], ["H", 0.6667, 0.6667, 0.2631], ["H", 0.8333, 0.0, 0.2631], ["H", 0.6667, 0.1667, 0.2631], ["H", 0.8333, 0.5, 0.2631], ["H", 0.0, 0.8333, 0.2631], ["H", 0.0, 0.3333, 0.2631], ["N", 0.6339, 0.1446, 0.8088], ["Si", 0.4271, 0.9365, 0.6852], ["Si", 0.5519, 0.417, 0.6739], ["O", 0.3561, 0.6866, 0.6459], ["Si", 0.9801, 0.701, 0.6708], ["Si", 0.6499, 0.1443, 0.947], ["N", 0.9946, 0.9481, 0.7557], ["N", 0.5965, 0.9925, 0.6996], ["O", 0.186, 0.5163, 0.8076], ["Si", 0.8331, 0.9918, 0.9498], ["Si", 0.0101, 0.139, 0.8985], ["O", 0.6176, 0.4102, 0.7707], ["N", 0.665, 0.6354, 0.9087], ["O", 0.4638, 0.9724, 0.6495], ["N", 0.617, 0.115, 0.909], ["N", 0.7013, 0.8413, 0.8566], ["N", 0.1016, 0.2287, 0.742], ["O", 0.5628, 0.7327, 0.7026], ["N", 0.4971, 0.5298, 0.9608], ["Si", 0.8263, 0.4638, 0.9453], ["Si", 0.3317, 0.0191, 0.9489], ["O", 0.3955, 0.7108, 0.8594], ["Si", 0.4613, 0.0902, 0.8234], ["Si", 0.6732, 0.8927, 0.6906], ["N", 0.4875, 0.0229, 0.9626], ["O", 0.4012, 0.7436, 0.7538], ["N", 0.1402, 0.7816, 0.6513], ["O", 0.0227, 0.6385, 0.8235], ["Si", 0.3009, 0.1757, 0.8961], ["N", 0.3394, 0.054, 0.9117], ["Si", 0.5226, 0.7389, 0.775], ["N", 0.8894, 0.5253, 0.6863], ["O", 0.8646, 0.0119, 0.8123], ["N", 0.4721, 0.6533, 0.8085], ["Si", 0.0254, 0.4482, 0.9], ["N", 0.3318, 0.1608, 0.7597], ["Si", 0.2499, 0.7352, 0.938], ["O", 0.9873, 0.0252, 0.965], ["N", 0.7029, 0.8207, 0.961], ["O", 0.2023, 0.3745, 0.9625], ["Si", 0.7802, 0.3422, 0.6744], ["O", 0.0077, 0.0185, 0.646], ["O", 0.07, 0.3347, 0.6964], ["Si", 0.2507, 0.7053, 0.7353], ["Si", 0.041, 0.3475, 0.6624], ["N", 0.7894, 0.1509, 0.8596], ["O", 0.1591, 0.1613, 0.9122], ["Si", 0.7663, 0.2519, 0.8328], ["O", 0.7025, 0.3212, 0.8578], ["O", 0.3686, 0.0413, 0.6966], ["N", 0.0801, 0.5146, 0.6502], ["N", 0.3463, 0.3889, 0.7805], ["O", 0.4097, 0.2979, 0.6915], ["N", 0.6048, 0.6537, 0.7568], ["N", 0.3606, 0.5401, 0.9079], ["Si", 0.4544, 0.3063, 0.7821], ["Si", 0.2735, 0.2205, 0.8308], ["N", 0.2973, 0.761, 0.6969], ["Si", 0.9896, 0.988, 0.7958], ["O", 0.4406, 0.338, 0.8989], ["N", 0.5551, 0.5717, 0.8588], ["O", 0.9735, 0.5002, 0.9645], ["Si", 0.5274, 0.5908, 0.7216], ["Si", 0.3193, 0.4839, 0.8086], ["N", 0.6401, 0.5309, 0.7045], ["N", 0.683, 0.3125, 0.9608], ["N", 0.7871, 0.1182, 0.962], ["Si", 0.7115, 0.5876, 0.772], ["Si", 0.013, 0.059, 0.7234], ["O", 0.1403, 0.0685, 0.7005], ["O", 0.2964, 0.1317, 0.6477], ["Si", 0.2103, 0.2204, 0.7687], ["O", 0.0154, 0.2904, 0.9035], ["Si", 0.5297, 0.7062, 0.8441], ["N", 0.8493, 0.4016, 0.9097], ["Si", 0.8141, 0.5819, 0.7137], ["Si", 0.8286, 0.0183, 0.8482], ["O", 0.9835, 0.0719, 0.865], ["Si", 0.0661, 0.514, 0.8302], ["Si", 0.9152, 0.7018, 0.8261], ["O", 0.1504, 0.3077, 0.6452], ["O", 0.2537, 0.1329, 0.8615], ["Si", 0.7398, 0.2466, 0.8865], ["N", 0.1422, 0.1437, 0.8031], ["N", 0.858, 0.9588, 0.6996], ["O", 0.7659, 0.6286, 0.8063], ["O", 0.2887, 0.3786, 0.838], ["N", 0.1159, 0.526, 0.8671], ["N", 0.4356, 0.2375, 0.818], ["N", 0.7024, 0.8747, 0.6528], ["Si", 0.6468, 0.1251, 0.7257], ["O", 0.353, 0.4803, 0.72], ["O", 0.627, 0.9067, 0.7838], ["Si", 0.4422, 0.9926, 0.8939], ["O", 0.5036, 0.4975, 0.6493], ["O", 0.0048, 0.8617, 0.8121], ["O", 0.7669, 0.1418, 0.7513], ["O", 0.7114, 0.2763, 0.7073], ["N", 0.2041, 0.8406, 0.9596], ["O", 0.3484, 0.9673, 0.8], ["Si", 0.2851, 0.6401, 0.8884], ["Si", 0.337, 0.0016, 0.7637], ["N", 0.8571, 0.7311, 0.6529], ["N", 0.1348, 0.5319, 0.7383], ["Si", 0.4926, 0.5081, 0.8935], ["O", 0.4483, 0.0251, 0.8576], ["O", 0.3093, 0.1419, 0.9654], ["N", 0.1506, 0.5804, 0.9207], ["O", 0.9747, 0.7668, 0.7057], ["O", 0.8661, 0.009, 0.9148], ["O", 0.8676, 0.7055, 0.8607], ["Si", 0.1711, 0.4078, 0.7262], ["Si", 0.2189, 0.6771, 0.6638], ["O", 0.3333, 0.6642, 0.9627], ["Si", 0.8682, 0.8965, 0.6636], ["Si", 0.0208, 0.8034, 0.7443], ["Si", 0.6718, 0.6536, 0.9462], ["N", 0.644, 0.3448, 0.6541], ["N", 0.8554, 0.2517, 0.6537], ["Si", 0.3384, 0.5138, 0.9457], ["Si", 0.2954, 0.1322, 0.684], ["Si", 0.6377, 0.0599, 0.7768], ["N", 0.8619, 0.6339, 0.7501], ["Si", 0.7223, 0.7023, 0.8728], ["N", 0.5106, 0.0569, 0.7522], ["N", 0.195, 0.8351, 0.7492], ["N", 0.7998, 0.6105, 0.9594], ["O", 0.9179, 0.3693, 0.8189], ["N", 0.3588, 0.8167, 0.9071]]}, "structure_after_r2scan": {"lattice_angstrom": [[9.228, 5.328, 0.0], [-9.228, 5.328, 0.0], [0.0, 0.0, 44.747]], "sites_fractional": [["Si", 0.0164, 0.5061, 0.6132], ["Si", 0.1616, 0.8276, 0.6127], ["Si", 0.0038, 0.0077, 0.6099], ["Si", 0.1675, 0.331, 0.6095], ["Si", 0.3404, 0.6703, 0.6096], ["Si", 0.3269, 0.1605, 0.6123], ["Si", 0.5, 0.501, 0.6129], ["Si", 0.6699, 0.8433, 0.6146], ["Si", 0.4928, 0.9959, 0.6136], ["Si", 0.6613, 0.3376, 0.6152], ["Si", 0.8355, 0.6792, 0.6141], ["Si", 0.8339, 0.1818, 0.6151], ["C", 0.1721, 0.6703, 0.5968], ["C", 0.3296, 0.9965, 0.5987], ["C", 0.1694, 0.168, 0.5963], ["C", 0.3352, 0.5005, 0.598], ["C", 0.5053, 0.8389, 0.5981], ["C", 0.4967, 0.3325, 0.5992], ["C", 0.6664, 0.6713, 0.5998], ["C", 0.8346, 0.0096, 0.5993], ["C", 0.6623, 0.1692, 0.6012], ["C", 0.8382, 0.5056, 0.6026], ["C", 0.0013, 0.8369, 0.5978], ["C", 0.0011, 0.336, 0.5974], ["Si", 0.1673, 0.6674, 0.5556], ["Si", 0.3323, 0.9988, 0.5565], ["Si", 0.1673, 0.1667, 0.5552], ["Si", 0.334, 0.5001, 0.5559], ["Si", 0.5019, 0.8351, 0.5562], ["Si", 0.4994, 0.3329, 0.5567], ["Si", 0.667, 0.6682, 0.557], ["Si", 0.8329, 0.0026, 0.5568], ["Si", 0.6658, 0.1669, 0.5574], ["Si", 0.8346, 0.5015, 0.5577], ["Si", 0.0005, 0.8337, 0.556], ["Si", 0.9994, 0.3334, 0.5559], ["C", 0.1667, 0.5, 0.5422], ["C", 0.3333, 0.8333, 0.5422], ["C", 0.1667, 1.0, 0.5422], ["C", 0.3333, 0.3333, 0.5422], ["C", 0.5, 0.6667, 0.5422], ["C", 0.5, 0.1667, 0.5422], ["C", 0.6667, 0.5, 0.5422], ["C", 0.8333, 0.8333, 0.5422], ["C", 0.6667, 1.0, 0.5422], ["C", 0.8333, 0.3333, 0.5422], ["C", 0.0, 0.6667, 0.5422], ["C", 0.0, 0.1667, 0.5422], ["Si", 0.1667, 0.5, 0.4999], ["Si", 0.3333, 0.8333, 0.4999], ["Si", 0.1667, 1.0, 0.4999], ["Si", 0.3333, 0.3333, 0.4999], ["Si", 0.5, 0.6667, 0.4999], ["Si", 0.5, 0.1667, 0.4999], ["Si", 0.6667, 0.5, 0.4999], ["Si", 0.8333, 0.8333, 0.4999], ["Si", 0.6667, 1.0, 0.4999], ["Si", 0.8333, 0.3333, 0.4999], ["Si", 0.0, 0.6667, 0.4999], ["Si", 0.0, 0.1667, 0.4999], ["C", 0.1667, 0.6667, 0.4858], ["C", 0.3333, 0.0, 0.4858], ["C", 0.1667, 0.1667, 0.4858], ["C", 0.3333, 0.5, 0.4858], ["C", 0.5, 0.8333, 0.4858], ["C", 0.5, 0.3333, 0.4858], ["C", 0.6667, 0.6667, 0.4858], ["C", 0.8333, 0.0, 0.4858], ["C", 0.6667, 0.1667, 0.4858], ["C", 0.8333, 0.5, 0.4858], ["C", 0.0, 0.8333, 0.4858], ["C", 0.0, 0.3333, 0.4858], ["Si", 0.1667, 0.6667, 0.4436], ["Si", 0.3333, 0.0, 0.4436], ["Si", 0.1667, 0.1667, 0.4436], ["Si", 0.3333, 0.5, 0.4436], ["Si", 0.5, 0.8333, 0.4436], ["Si", 0.5, 0.3333, 0.4436], ["Si", 0.6667, 0.6667, 0.4436], ["Si", 0.8333, 0.0, 0.4436], ["Si", 0.6667, 0.1667, 0.4436], ["Si", 0.8333, 0.5, 0.4436], ["Si", 0.0, 0.8333, 0.4436], ["Si", 0.0, 0.3333, 0.4436], ["C", 1.0, 0.5, 0.4297], ["C", 0.1667, 0.8333, 0.4297], ["C", 0.0, 0.0, 0.4297], ["C", 0.1667, 0.3333, 0.4297], ["C", 0.3333, 0.6667, 0.4297], ["C", 0.3333, 0.1667, 0.4297], ["C", 0.5, 0.5, 0.4297], ["C", 0.6667, 0.8333, 0.4297], ["C", 0.5, 1.0, 0.4297], ["C", 0.6667, 0.3333, 0.4297], ["C", 0.8333, 0.6667, 0.4297], ["C", 0.8333, 0.1667, 0.4297], ["Si", 1.0, 0.5, 0.3874], ["Si", 0.1667, 0.8333, 0.3874], ["Si", 0.0, 0.0, 0.3874], ["Si", 0.1667, 0.3333, 0.3874], ["Si", 0.3333, 0.6667, 0.3874], ["Si", 0.3333, 0.1667, 0.3874], ["Si", 0.5, 0.5, 0.3874], ["Si", 0.6667, 0.8333, 0.3874], ["Si", 0.5, 1.0, 0.3874], ["Si", 0.6667, 0.3333, 0.3874], ["Si", 0.8333, 0.6667, 0.3874], ["Si", 0.8333, 0.1667, 0.3874], ["C", 0.1667, 0.6667, 0.3733], ["C", 0.3333, 0.0, 0.3733], ["C", 0.1667, 0.1667, 0.3733], ["C", 0.3333, 0.5, 0.3733], ["C", 0.5, 0.8333, 0.3733], ["C", 0.5, 0.3333, 0.3733], ["C", 0.6667, 0.6667, 0.3733], ["C", 0.8333, 0.0, 0.3733], ["C", 0.6667, 0.1667, 0.3733], ["C", 0.8333, 0.5, 0.3733], ["C", 0.0, 0.8333, 0.3733], ["C", 0.0, 0.3333, 0.3733], ["H", 0.1667, 0.6667, 0.3493], ["H", 0.3333, 0.0, 0.3493], ["H", 0.1667, 0.1667, 0.3493], ["H", 0.3333, 0.5, 0.3493], ["H", 0.5, 0.8333, 0.3493], ["H", 0.5, 0.3333, 0.3493], ["H", 0.6667, 0.6667, 0.3493], ["H", 0.8333, 0.0, 0.3493], ["H", 0.6667, 0.1667, 0.3493], ["H", 0.8333, 0.5, 0.3493], ["H", 0.0, 0.8333, 0.3493], ["H", 0.0, 0.3333, 0.3493], ["Si", 0.9929, 0.4941, 0.0002], ["Si", 0.1677, 0.8285, 0.9983], ["Si", 0.9982, 0.0009, 0.0005], ["Si", 0.1691, 0.3358, 0.9989], ["Si", 0.3327, 0.6647, 0.0011], ["Si", 0.3274, 0.1608, 0.0012], ["Si", 0.4975, 0.4988, 0.9992], ["Si", 0.6695, 0.8256, 0.9993], ["Si", 0.4956, 0.9989, 0.0006], ["Si", 0.6647, 0.3252, 0.9994], ["Si", 0.8289, 0.6532, 0.998], ["Si", 0.8243, 0.1561, 0.9998], ["C", 0.1638, 0.6616, 0.0133], ["C", 0.3285, 0.9946, 0.0151], ["C", 0.1651, 0.1675, 0.014], ["C", 0.3328, 0.4993, 0.0146], ["C", 0.5009, 0.8312, 0.0125], ["C", 0.4977, 0.3298, 0.0124], ["C", 0.6663, 0.66, 0.014], ["C", 0.8301, 0.9946, 0.0151], ["C", 0.6634, 0.1617, 0.0151], ["C", 0.8291, 0.493, 0.0149], ["C", 0.9981, 0.8286, 0.011], ["C", 0.9967, 0.3276, 0.012], ["Si", 0.1661, 0.6661, 0.056], ["Si", 0.3323, 0.9989, 0.0566], ["Si", 0.1663, 0.1675, 0.0562], ["Si", 0.3335, 0.5, 0.0564], ["Si", 0.5009, 0.8334, 0.0558], ["Si", 0.5003, 0.3334, 0.0555], ["Si", 0.667, 0.6656, 0.056], ["Si", 0.8324, 0.9991, 0.0565], ["Si", 0.6662, 0.1662, 0.0565], ["Si", 0.832, 0.4988, 0.0564], ["Si", 0.9996, 0.8322, 0.0551], ["Si", 0.9994, 0.332, 0.0554], ["C", 0.1667, 0.5, 0.0702], ["C", 0.3333, 0.8333, 0.0702], ["C", 0.1667, 1.0, 0.0702], ["C", 0.3333, 0.3333, 0.0702], ["C", 0.5, 0.6667, 0.0702], ["C", 0.5, 0.1667, 0.0702], ["C", 0.6667, 0.5, 0.0702], ["C", 0.8333, 0.8333, 0.0702], ["C", 0.6667, 1.0, 0.0702], ["C", 0.8333, 0.3333, 0.0702], ["C", 0.0, 0.6667, 0.0702], ["C", 0.0, 0.1667, 0.0702], ["Si", 0.1667, 0.5, 0.1125], ["Si", 0.3333, 0.8333, 0.1125], ["Si", 0.1667, 1.0, 0.1125], ["Si", 0.3333, 0.3333, 0.1125], ["Si", 0.5, 0.6667, 0.1125], ["Si", 0.5, 0.1667, 0.1125], ["Si", 0.6667, 0.5, 0.1125], ["Si", 0.8333, 0.8333, 0.1125], ["Si", 0.6667, 1.0, 0.1125], ["Si", 0.8333, 0.3333, 0.1125], ["Si", 0.0, 0.6667, 0.1125], ["Si", 0.0, 0.1667, 0.1125], ["C", 0.1667, 0.6667, 0.1266], ["C", 0.3333, 0.0, 0.1266], ["C", 0.1667, 0.1667, 0.1266], ["C", 0.3333, 0.5, 0.1266], ["C", 0.5, 0.8333, 0.1266], ["C", 0.5, 0.3333, 0.1266], ["C", 0.6667, 0.6667, 0.1266], ["C", 0.8333, 0.0, 0.1266], ["C", 0.6667, 0.1667, 0.1266], ["C", 0.8333, 0.5, 0.1266], ["C", 0.0, 0.8333, 0.1266], ["C", 0.0, 0.3333, 0.1266], ["Si", 0.1667, 0.6667, 0.1688], ["Si", 0.3333, 0.0, 0.1688], ["Si", 0.1667, 0.1667, 0.1688], ["Si", 0.3333, 0.5, 0.1688], ["Si", 0.5, 0.8333, 0.1688], ["Si", 0.5, 0.3333, 0.1688], ["Si", 0.6667, 0.6667, 0.1688], ["Si", 0.8333, 0.0, 0.1688], ["Si", 0.6667, 0.1667, 0.1688], ["Si", 0.8333, 0.5, 0.1688], ["Si", 0.0, 0.8333, 0.1688], ["Si", 0.0, 0.3333, 0.1688], ["C", 1.0, 0.5, 0.1828], ["C", 0.1667, 0.8333, 0.1828], ["C", 0.0, 0.0, 0.1828], ["C", 0.1667, 0.3333, 0.1828], ["C", 0.3333, 0.6667, 0.1828], ["C", 0.3333, 0.1667, 0.1828], ["C", 0.5, 0.5, 0.1828], ["C", 0.6667, 0.8333, 0.1828], ["C", 0.5, 1.0, 0.1828], ["C", 0.6667, 0.3333, 0.1828], ["C", 0.8333, 0.6667, 0.1828], ["C", 0.8333, 0.1667, 0.1828], ["Si", 1.0, 0.5, 0.2251], ["Si", 0.1667, 0.8333, 0.2251], ["Si", 0.0, 0.0, 0.2251], ["Si", 0.1667, 0.3333, 0.2251], ["Si", 0.3333, 0.6667, 0.2251], ["Si", 0.3333, 0.1667, 0.2251], ["Si", 0.5, 0.5, 0.2251], ["Si", 0.6667, 0.8333, 0.2251], ["Si", 0.5, 1.0, 0.2251], ["Si", 0.6667, 0.3333, 0.2251], ["Si", 0.8333, 0.6667, 0.2251], ["Si", 0.8333, 0.1667, 0.2251], ["C", 0.1667, 0.6667, 0.2392], ["C", 0.3333, 0.0, 0.2392], ["C", 0.1667, 0.1667, 0.2392], ["C", 0.3333, 0.5, 0.2392], ["C", 0.5, 0.8333, 0.2392], ["C", 0.5, 0.3333, 0.2392], ["C", 0.6667, 0.6667, 0.2392], ["C", 0.8333, 0.0, 0.2392], ["C", 0.6667, 0.1667, 0.2392], ["C", 0.8333, 0.5, 0.2392], ["C", 0.0, 0.8333, 0.2392], ["C", 0.0, 0.3333, 0.2392], ["H", 0.1667, 0.6667, 0.2631], ["H", 0.3333, 0.0, 0.2631], ["H", 0.1667, 0.1667, 0.2631], ["H", 0.3333, 0.5, 0.2631], ["H", 0.5, 0.8333, 0.2631], ["H", 0.5, 0.3333, 0.2631], ["H", 0.6667, 0.6667, 0.2631], ["H", 0.8333, 0.0, 0.2631], ["H", 0.6667, 0.1667, 0.2631], ["H", 0.8333, 0.5, 0.2631], ["H", 0.0, 0.8333, 0.2631], ["H", 0.0, 0.3333, 0.2631], ["N", 0.6321, 0.1391, 0.8087], ["Si", 0.4274, 0.9327, 0.6851], ["Si", 0.551, 0.4132, 0.6739], ["O", 0.3553, 0.6838, 0.6459], ["Si", 0.9783, 0.697, 0.6709], ["Si", 0.6491, 0.1422, 0.9466], ["N", 0.9937, 0.943, 0.7558], ["N", 0.5969, 0.989, 0.6995], ["O", 0.1844, 0.5109, 0.8074], ["Si", 0.832, 0.9887, 0.9494], ["Si", 0.0087, 0.1342, 0.8981], ["O", 0.6161, 0.4042, 0.7706], ["N", 0.6625, 0.6308, 0.9086], ["O", 0.4637, 0.9692, 0.6495], ["N", 0.6152, 0.1121, 0.9088], ["N", 0.6996, 0.836, 0.8564], ["N", 0.1014, 0.2243, 0.7419], ["O", 0.5624, 0.7284, 0.7026], ["N", 0.4956, 0.529, 0.9608], ["Si", 0.8254, 0.4617, 0.9451], ["Si", 0.3302, 0.0148, 0.9486], ["O", 0.3933, 0.7048, 0.8593], ["Si", 0.4594, 0.0852, 0.8232], ["Si", 0.6729, 0.8885, 0.6907], ["N", 0.4869, 0.0216, 0.9625], ["O", 0.4006, 0.7383, 0.7538], ["N", 0.1381, 0.7765, 0.6512], ["O", 0.0207, 0.6331, 0.8235], ["Si", 0.299, 0.1704, 0.8959], ["N", 0.3377, 0.0488, 0.9115], ["Si", 0.5215, 0.7334, 0.775], ["N", 0.8883, 0.5218, 0.6864], ["O", 0.8623, 0.0067, 0.8121], ["N", 0.4702, 0.6472, 0.8084], ["Si", 0.024, 0.4433, 0.8998], ["N", 0.3308, 0.1558, 0.7595], ["Si", 0.2479, 0.7312, 0.9375], ["O", 0.9863, 0.0232, 0.9647], ["N", 0.703, 0.8182, 0.9609], ["O", 0.2007, 0.3709, 0.9626], ["Si", 0.7797, 0.3389, 0.6746], ["O", 0.0063, 0.0134, 0.6463], ["O", 0.0696, 0.3314, 0.6965], ["Si", 0.2505, 0.7009, 0.7354], ["Si", 0.0409, 0.3447, 0.6627], ["N", 0.7879, 0.1458, 0.8594], ["O", 0.1572, 0.1561, 0.912], ["Si", 0.7648, 0.2468, 0.8327], ["O", 0.702, 0.3172, 0.8577], ["O", 0.3689, 0.0374, 0.6965], ["N", 0.0805, 0.5114, 0.6502], ["N", 0.3448, 0.3827, 0.7805], ["O", 0.409, 0.2937, 0.6915], ["N", 0.6043, 0.649, 0.7568], ["N", 0.3589, 0.5352, 0.9078], ["Si", 0.4529, 0.3003, 0.7821], ["Si", 0.2713, 0.2144, 0.8307], ["N", 0.2972, 0.7572, 0.6968], ["Si", 0.9874, 0.9825, 0.7959], ["O", 0.4387, 0.3327, 0.8989], ["N", 0.554, 0.5666, 0.8588], ["O", 0.9732, 0.5, 0.9643], ["Si", 0.5267, 0.5864, 0.7218], ["Si", 0.3174, 0.478, 0.8085], ["N", 0.639, 0.5262, 0.7045], ["N", 0.684, 0.3102, 0.9608], ["N", 0.7851, 0.114, 0.9617], ["Si", 0.7094, 0.5814, 0.7723], ["Si", 0.0133, 0.0546, 0.7236], ["O", 0.1401, 0.0638, 0.7005], ["O", 0.2966, 0.1281, 0.6478], ["Si", 0.209, 0.2145, 0.7687], ["O", 0.0138, 0.2853, 0.9031], ["Si", 0.5277, 0.7004, 0.8439], ["N", 0.8481, 0.3968, 0.9098], ["Si", 0.8128, 0.5773, 0.714], ["Si", 0.8268, 0.0131, 0.8481], ["O", 0.9822, 0.0668, 0.8647], ["Si", 0.0642, 0.5085, 0.83], ["Si", 0.9133, 0.6964, 0.8263], ["O", 0.1501, 0.3051, 0.6454], ["O", 0.2518, 0.1271, 0.8614], ["Si", 0.7394, 0.2421, 0.8862], ["N", 0.1399, 0.1377, 0.803], ["N", 0.8582, 0.9556, 0.6996], ["O", 0.7637, 0.6225, 0.8065], ["O", 0.2865, 0.3724, 0.8379], ["N", 0.1141, 0.5214, 0.8669], ["N", 0.4338, 0.2319, 0.818], ["N", 0.7025, 0.8715, 0.6528], ["Si", 0.646, 0.1205, 0.7258], ["O", 0.3521, 0.4761, 0.72], ["O", 0.6258, 0.9013, 0.7838], ["Si", 0.441, 0.9879, 0.8936], ["O", 0.5022, 0.4937, 0.6494], ["O", 0.0026, 0.8561, 0.8122], ["O", 0.766, 0.1363, 0.7512], ["O", 0.7107, 0.2718, 0.7075], ["N", 0.2033, 0.8368, 0.9595], ["O", 0.3478, 0.9618, 0.7997], ["Si", 0.2834, 0.6351, 0.8882], ["Si", 0.3362, 0.9968, 0.7635], ["N", 0.8559, 0.7269, 0.6526], ["N", 0.1336, 0.528, 0.7383], ["Si", 0.4903, 0.5028, 0.8933], ["O", 0.4454, 0.0195, 0.8574], ["O", 0.307, 0.1373, 0.9651], ["N", 0.1493, 0.576, 0.9204], ["O", 0.9736, 0.7618, 0.7058], ["O", 0.8647, 0.0045, 0.9144], ["O", 0.8659, 0.6999, 0.8609], ["Si", 0.1703, 0.4038, 0.7265], ["Si", 0.2184, 0.6737, 0.664], ["O", 0.3309, 0.6598, 0.9624], ["Si", 0.8671, 0.8913, 0.6638], ["Si", 0.0196, 0.7982, 0.7445], ["Si", 0.6698, 0.6508, 0.946], ["N", 0.6443, 0.3422, 0.6542], ["N", 0.856, 0.2501, 0.6535], ["Si", 0.3361, 0.5093, 0.9453], ["Si", 0.2953, 0.128, 0.6841], ["Si", 0.6366, 0.0545, 0.7768], ["N", 0.8601, 0.6293, 0.7502], ["Si", 0.7205, 0.6974, 0.8727], ["N", 0.5099, 0.0519, 0.7521], ["N", 0.1943, 0.8309, 0.7487], ["N", 0.7966, 0.6065, 0.9594], ["O", 0.9162, 0.3637, 0.8187], ["N", 0.3578, 0.8122, 0.9068]]}, "definitions": "The barrier for holes is the channel's valence edge less the insulator's, and that for electrons is the insulator's conduction edge less the channel's. By our own rule, the glass's valence edge passes over one filled level for every 20 anions, which in oxides usually puts it 0.2 to 0.7 eV under the highest, and with nitrogen can put it further. Its conduction edge passes over up to as many empty levels that are spread over fewer than ten atoms.", "run_times": ["r²SCAN and HSE06 on the channel's crystal (8 atoms): 8 s on 16 vCPUs (Intel Xeon).", "melt, quench and vibrations of the glass with PET-MAD, 6 runs (125 atoms): 1,807 to 3,124 s each on 4 vCPUs (AMD EPYC).", "r²SCAN relaxation of the glass in the DFT code, 5 runs (125 atoms): 89 to 434 s each on 16 vCPUs (AMD EPYC).", "levels of the glass in the DFT code, once with HSE06 and twice with dielectric-dependent PBE0, 5 runs (125 atoms): 281 to 481 s each on 16 vCPUs (AMD EPYC, Intel Xeon).", "r²SCAN relaxation of the glass in the DFT code, with no result: 279 s on 16 vCPUs (AMD EPYC).", "melt and quench of the insulator on the channel with PET-MAD, 10 runs (297 atoms): 744 to 2,793 s each on 16 vCPUs (AMD EPYC, Intel Xeon).", "r²SCAN relaxation of the stack in the DFT code, 10 runs (393 atoms): 163 to 406 s each on 16 vCPUs (AMD EPYC, Intel Xeon)."]}